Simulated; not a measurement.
{"formula": "CaPbF6", "space_group": "Fm-3m", "property": "point defect", "of": {"defect": "Mn on Pb's site"}, "method": {"name": "r²SCAN supercell at one k-point, searched from several starting structures in PBEsol, corrected for its size, and set against HSE06's band edges", "program": "VASP 6.6.1, with our DFT code for the band edges and the permittivity, and pydefect 0.10.1 for the correction", "known_error": "Twenty-nine levels of Ti to Cu, nearly all in tetrahedral semiconductors, were 0.2 eV from measured ones on average, but both in gaps of over 3.5 eV were 0.8 too high; formation energies were 0.5 eV off for Schottky and Frenkel pairs, nearly all in halides, and a like calculation of neutral oxygen vacancies was 0.8 eV off."}, "notes": ["Only the nearest neighbours are listed, so longer bonds may be left out.", "The remaining notes are on the crystal's structure and ground state.", "The gap of a halide in r²SCAN is typically 25 to 35% too narrow, by our tests."], "caution": "Some of these results are doubtful; see the notes after them.", "structure": {"cell": {"a": 8.622}, "sites": [["Ca", "4a", 0, 0, 0], ["Pb", "4b", 0.5, 0.5, 0.5], ["F", "24e", 0.2603, 0, 0]], "relaxed_in": "r²SCAN", "starting_structure": "a calculated one from the Materials Project"}, "values": {"stable_charges": null, "transition_levels": null, "formation_energy_with_fermi_level_at_valence_band_top_eV": null, "formation_energy_with_fermi_level_in_mid_gap_eV": null}, "ground_state": {"method": "r²SCAN", "program": "our DFT code", "energy_above_hull_meV_per_atom": 8, "magnetic_order": "none"}, "notes_on_the_results": {"notes": ["Charges from +3 to −3 were calculated, in a supercell of 48 atoms whose images lie 10.6 Å apart. There, at one mean-value k-point, away from Γ, VASP relaxed 36 defect structures with PBEsol, and then, with r²SCAN, the best at each charge that the defect held. A relaxation stops, often at its first step in the second functional, once it is predicted to gain under 4 meV more in the first or 8 meV in the second, and that gain is counted. One that runs out of steps may have up to 50 meV left. The size correction (after Kumagai and Oba) uses a static permittivity of 5.1.", "The band edges are HSE06's, by our DFT code, 6.0 eV apart. Aligned by the mean electrostatic potential, HSE06's valence-band top lies 1.12 eV below r²SCAN's, and its conduction-band bottom 0.37 eV above r²SCAN's, whose gap is 4.49 eV with the supercell's settings. These values leave out spin–orbit coupling, which widens the ground state's gap by 0.02 eV. Unless it is said below, a deep level stays put while those edges move, so its depth changes by that edge's shift.", "The defect's levels aren't settled, since at a charge of +3, +2, −1, −2 and −3 a run didn't finish or didn't settle.", "The study goes on without counting those runs of the defect, so none of the numbers below is settled. That leaves no calculated state at a charge of +3, +2, −2 and −3, though one there may be stable. It may lie far lower, so any formation energy below may be far too high, and any charge beyond those that were calculated is a guess. As the Fermi level rises through the gap, the defect's charge goes from +1 to 0. (+1/0) lies 1.18 eV above the valence-band top and 4.81 eV below the conduction-band bottom.", "At a charge of +1, with two unpaired electrons and 98% of the atoms' spin on one Mn, it has 6 F at 1.77 Å, where Pb had 6 F at 2.07 Å. At a charge of 0, with three unpaired electrons and 95% of the atoms' spin on one Mn, it has 6 F at 1.82 Å, where Pb had 6 F at 2.07 Å.", "Formation energy, not settled: 0.31 eV with the Fermi level in mid-gap (−0.87 eV at the valence-band top and 0.31 eV at the conduction-band bottom), with chemical potentials, counted from the elements at 0 K, of −9.18 eV for Mn and −6.11 eV for Pb, in equilibrium with solid PbF₄ from OQMD, solid Ca₅Pb₃F₂₂ (structure by analogy), solid PbF₃ from our own calculations and solid CaMnF₆ from the Materials Project. By these energies the crystal can't form from F₂ at 1000 K and 1 bar (−1.09 eV for F), so, of the growths that its competing phases allow, the one that needs the least of that gas is taken, whether or not it is the best. Where the energy is below zero, the defect would form until it had moved the Fermi level. These energies put the crystal 8 meV per atom above its competing phases of other formulas, which is within the functional's error, so it is taken as level with them, which narrows the chemical potentials' range or fixes them.", "At a charge of +1 the defect can capture an electron from the conduction-band bottom, which frees 4.81 eV. Its luminescence isn't settled, since its levels aren't, so these numbers are only for information. The atoms then move, by 2.9 amu^½ Å in mass-weighted distance, and give 1.33 eV to phonons, so the emission peaks at 3.47 eV. Of that relaxation, 0.62 eV is the correction for the cell's size, mostly for the ions' polarisation beyond it. The motion and its forces are only those within the cell. By the forces that set off that motion, the phonons' mean energy is 61 meV, and so the Huang–Rhys factor is 22. That makes the band 0.67 eV wide at half its height in the cold, and 0.74 eV at 300 K. The two states' parabolas cross 2.3 eV up, which is the classical barrier to capture without light. Any error in HSE06's gap passes into these energies.", "At a charge of +3, +2, −1, −2 and −3 at least one starting structure didn't settle, or rearranged the whole cell, and is left out. Where Mn has a partly filled d or f shell, its levels are less sure, since r²SCAN misplaces such a shell.", "These further numbers aren't settled. A state at a charge of −2 isn't counted, since the run of another spin didn't settle. If it is counted, then by r²SCAN's own states, at +1, 0, −1 and −2, (0/−2) lies 0.33 eV below the conduction-band bottom.", "Another form of this crystal is 4 meV per atom lower, so this one may be unstable to a distortion that this supercell can't hold."]}, "run_times": {"this_property": ["Our DFT code, HSE06 single point with band energies (8 atoms, 3×3×3 k-mesh, bands at 2 k-points): 14 s on 16 vCPUs (AMD EPYC).", "Our DFT code, r²SCAN single point with band energies (8 atoms, 5×5×5 k-mesh, bands at 4 k-points): 5 s on 4 vCPUs (AMD EPYC).", "Our DFT code, r²SCAN DFPT Γ-point phonons, permittivity and Born charges with their ground state (8 atoms, 4×4×4 k-mesh, further k-points of its own for the field's response): 27 s on 4 vCPUs (AMD EPYC).", "pydefect, finite-size charge corrections, 31 runs: 2 to 4 s each on 4 vCPUs, summing to 74 s.", "Its runs, timed or not, include those on the perfect crystal, and any on an element, but not those behind its hull of competing phases."]}}